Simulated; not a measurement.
{"formula": "CoCu", "space_group": "P-3m1", "property": "magnetic ground state among collinear orders", "method": {"name": "r²SCAN", "program": "dft", "known_error": "On metals of V to Ni other than oxides and halides in our tests, it told rightly whether a magnet has a net moment or is an antiferromagnet in 82 of 96, made strong magnets' net moments 14% too large on average, and gave moments to 13 of 22 that have no magnetic order. Its competing phases and elements may have used any of our builds. Put on one zero, their energies agreed within 0.13 meV per atom in nine of ten, but about one magnetic run in fifty ended in another state."}, "notes": ["The moments are spins alone, and a site's is that within a sphere whose radius is about 0.4 of its atom's shortest bond.", "A label such as Co1 counts that element's sites, in the structure's order.", "r²SCAN puts the magnetic metals Cr, Fe and Co too low in energy beside many of their compounds, so one that has been made can seem unstable, most of all where that element is among its competing phases.", "Plain r²SCAN's moments in the antiferromagnetic metals that we tested were about right where the measured ones are large, but 1 to 2 μB too high where those are about 2 μB or less. Plain r²SCAN also gives moments, small or large, to many metals that have no magnetic order."], "caution": "Some of these results are doubtful; see the notes after them.", "values": {"magnetic_order": "antiferromagnetic", "kind_of_order_is_decided_in_this_method": false, "net_moment_μB_per_formula_unit": 0.0, "site_moments_μB": {"Co1": [1.94, -1.94], "Co2": [1.92, -1.92]}, "list_of_orders": [{"order": "the ground state's order (spins opposed in none of the Co1–Co2 pairs at 2.46 Å and all of the Co2–Co2 pairs at 8.49 Å)", "energy_meV_per_magnetic_atom": -0.8}, {"order": "parallel spins", "energy_meV_per_magnetic_atom": 0}, {"order": "spins opposed in half of the Co1–Co2 pairs at 2.46 Å and all of the Co2–Co2 pairs at 8.49 Å", "energy_meV_per_magnetic_atom": 119}, {"order": "spins opposed in all of the Co1–Co2 pairs at 2.46 Å and all of the Co2–Co2 pairs at 8.49 Å", "energy_meV_per_magnetic_atom": 222}]}, "structure": {"cell": {"a": 2.493, "c": 12.374}, "sites": [["Co", "1a", 0, 0, 0], ["Co", "2d", "1/3", "2/3", 0.1616], ["Cu", "1b", 0, 0, 0.5], ["Cu", "2d", "1/3", "2/3", 0.6688]], "relaxed_in": "r²SCAN", "starting_structure": "a calculated one from the Open Quantum Materials Database"}, "ground_state": {"method": "r²SCAN", "program": "dft", "energy_above_hull_meV_per_atom": 52}, "notes_on_the_results": {"notes": ["By their coarse meshes of k-points, the list's energies can be several meV off.", "Another structure of this formula, one from OQMD in space group P3m1, lies 10 meV per atom below the crystal.", "The magnetic order is undecided, since the lowest states are too close to rank with confidence. One of them has a net moment of 1.8 μB per formula unit, and the values are for another. Spins are parallel out to 8.26 Å, and opposed in all of the Co2–Co2 pairs at 8.50 Å and in none at 8.60 Å. The spins form (001) layers 2.0 to 8.4 Å apart, three up and three down.", "This is the lowest state found from 11 collinear starts. The list's distances and energies, per Co, are from rougher runs with fewer k-points, on the structure relaxed from parallel spins. With the two compared states relaxed and with the full k-points, this state lies 1.3 meV per Co below parallel spins. The list leaves out further states, from +169 up."]}}